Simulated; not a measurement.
{"formula": "Sc2CoSn2", "space_group": "Ibam", "property": "magnetic ground state among collinear orders", "method": {"name": "r²SCAN", "program": "dft", "known_error": "On metals of V to Ni other than oxides and halides in our tests, it told rightly whether a magnet has a net moment or is an antiferromagnet in 82 of 96, made strong magnets' net moments 14% too large on average, and gave moments to 13 of 22 that have no magnetic order. Its competing phases and elements may have used any of our builds. Put on one zero, their energies agreed within 0.13 meV per atom in nine of ten, but about one magnetic run in fifty ended in another state."}, "notes": ["The moments are spins alone, and a site's is that within a sphere whose radius is about 0.4 of its atom's shortest bond.", "The values with spin–orbit coupling rest on a further run, with no atom moved and the spins started along c. All the others leave it out.", "r²SCAN puts the magnetic metals Cr, Fe and Co too low in energy beside many of their compounds, so one that has been made can seem unstable, most of all where that element is among its competing phases.", "Plain r²SCAN's moments in the antiferromagnetic metals that we tested were about right where the measured ones are large, but 1 to 2 μB too high where those are about 2 μB or less. Plain r²SCAN also gives moments, small or large, to many metals that have no magnetic order."], "caution": "Some of these results are doubtful; see the notes after them.", "values": {"magnetic_order": "antiferromagnetic", "kind_of_order_is_decided_in_this_method": true, "net_moment_μB_per_formula_unit": 0.0, "site_moments_μB": {"Sc": [0.13, -0.13, 0.06, -0.06], "Co": [1.15, -1.15]}, "with_spin_orbit": {"sizes_of_spin_moments_μB": {"Co": 1.16}}, "without_it_on_the_same_k_points": {"sizes_of_spin_moments_μB": {"Co": 1.16}}, "list_of_orders": [{"order": "the ground state's order (spins opposed in none of the Co–Co pairs at 2.95 Å, none at 5.90 Å, all at 5.94 Å and half at 6.71 Å)", "energy_meV_per_magnetic_atom": -19.8}, {"order": "parallel spins", "energy_meV_per_magnetic_atom": 0}, {"order": "spins opposed in none of the Co–Co pairs at 2.95 Å, none at 5.90 Å, none at 5.94 Å and all at 6.71 Å", "energy_meV_per_magnetic_atom": 12.4}, {"order": "spins opposed in half of the Co–Co pairs at 2.95 Å, all at 5.90 Å, all at 5.94 Å and half at 6.71 Å", "energy_meV_per_magnetic_atom": 33}, {"order": "spins opposed in all of the Co–Co pairs at 2.95 Å, none at 5.90 Å, none at 5.94 Å and all at 6.71 Å (0.9 μB on Co)", "energy_meV_per_magnetic_atom": 58}]}, "structure": {"cell": {"a": 5.957, "b": 12.012, "c": 5.924}, "sites": [["Sc", "8j", 0.2045, 0.1555, 0], ["Co", "4a", 0, 0, 0.25], ["Sn", "8j", 0.1983, 0.4063, 0]], "relaxed_in": "r²SCAN", "starting_structure": "a calculated one from the Alexandria database"}, "ground_state": {"method": "r²SCAN", "program": "dft", "energy_above_hull_meV_per_atom": 90}, "notes_on_the_results": {"notes": ["By their coarse meshes of k-points, the list's energies can be several meV off.", "Another structure of this formula, one built by analogy with a form of Sc₂CoSi₂, in space group C2/m, lies 30 meV per atom below the crystal.", "Spins are parallel out to 5.92 Å, and opposed in all of the Co–Co pairs at 5.96 Å and in all at 6.65 Å. The spins form alternating (110) layers, 5.3 Å apart.", "This is the lowest state found from nine collinear starts. The list's distances and energies, per Co, are from rougher runs with fewer k-points, on the structure relaxed from parallel spins. With the two compared states relaxed and with the full k-points, this state lies 23 meV per Co below parallel spins. The list leaves out further states, from +42 up."]}}